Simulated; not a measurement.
{"material": "amorphous Ge₃₂As₂₈Se₄₀", "family": "selector and phase-change alloys", "design": {"base": "Ge", "second": "As", "second_percent": 28, "third": "Se", "third_percent": 40, "fourth": null, "fourth_percent": 0}, "nominal_atomic_percent": {"As": 28.0, "Ge": 32.0, "Se": 40.0}, "method": "One cell of this glass, which learned potentials quenched from the melt and DFT then relaxed. One cell's values scatter about the glass's. The melts were cooled under a load, which was chosen to bring six trial glasses near their measured densities. So fast a quench leaves more disorder than a real glass has, and the composition may really crystallise or unmix. VASP then calculated the cells in r²SCAN+rVV10 at one k-point, without spin. A learned potential proposes how the ions follow a strain or a field, and directions in which it slides are pinned. That can leave one cell's modulus a fifth too high. The moduli are Voigt's averages, an upper bound. Neighbours are counted within 0.4 Å of the sum of their covalent radii but not across four-membered rings, and their means are over the atoms. The mean bond length averages each kind of bond's median. The formation energy is from the elements' crystals and molecules, with no correction. The electrons' responses are plain r²SCAN's. The spectrum is of independent electrons on a finer mesh, with the empty bands raised by HSE06's shift. Tauc's line is fitted where α is 100,000 to 400,000 per cm. The index is at 1550 nm, from that spectrum alone. The index leaves out the defects' absorption, below the Tauc gap or under 0.25 eV in r²SCAN. A nearly gapless cell's index can be a fifth from the others'.", "check_against_measurements": {"summary": "Against measurements on chalcogenide films and glasses, this method's mean error, and its root-mean-square error in a change, were: density 3% low and 4% (32 cases, and 1 with no value); Young's modulus 14% low and 20% (32 cases); index 7% high and 11% (18 cases); dielectric constant κ 4% high and 24% (8 cases, and 2 with no value); Tauc gap 22% low and 29% (27 cases). Over amorphous materials of all sorts, they were 1% high and 2% for 50 bond lengths, and 1% high and 13% for 53 coordination numbers. Between like materials the Tauc gap did no better than predicting no change. There were too few cases to judge dielectric constant κ. No formation energy or thermal conductivity was compared.", "properties": {"density": {"bar": "met", "least_change_taken_as_resolved": "10%"}, "Young's modulus": {"bar": "missed, with an error in a change of 20%, against a bar of 13% and 44% for predicting no change", "least_change_taken_as_resolved": "22%"}, "refractive index": {"bar": "missed, with an error in a change of 11%, against a bar of 3.5% and 22% for predicting no change", "least_change_taken_as_resolved": "13%"}, "mean bond length": {"bar": "missed, with an error in a change of 2.7% among films, against a bar of 2% and 22% for predicting no change", "least_change_taken_as_resolved": "4%"}, "mean coordination number": {"bar": "missed, with an error in a change of 13% (15% among films), against a bar of 10% and 69% for predicting no change", "least_change_taken_as_resolved": "17%"}}, "failed": {"Tauc gap, between like materials": "an error in a change of 29%, against a bar of 9% and 24% for predicting no change"}}, "atoms_in_the_cell": {"As": 28, "Ge": 32, "Se": 40}, "density_g_per_cm3": 4.589, "youngs_modulus_gpa": 26.878, "mean_coordination": 2.96, "mean_bond_length_angstrom": 2.436, "formation_energy_ev_per_atom": -0.077, "static_dielectric_constant": 13.271, "refractive_index": 3.266, "tauc_gap_ev": 0.996, "bulk_modulus_gpa": 18.576, "shear_modulus_gpa": 10.675, "electronic_dielectric_constant": 9.434, "hse06_gap_between_levels_at_gamma_ev": 1.017, "failures": [], "structure_from_the_learned_potential": {"cubic_cell_side_angstrom": 13.981, "positions_angstrom": {"As": [[10.001, 9.736, 2.939], [3.475, 5.531, 1.16], [5.946, 3.661, 3.245], [5.377, 12.698, 7.827], [4.352, 1.433, 1.04], [4.404, 4.76, 11.337], [12.355, 12.245, 9.849], [11.297, 6.03, 0.948], [9.822, 7.34, 11.161], [8.714, 9.101, 0.853], [0.395, 13.689, 9.684], [6.647, 12.368, 2.423], [7.801, 13.32, 8.055], [13.208, 1.294, 8.182], [11.232, 13.776, 8.191], [5.473, 4.754, 7.762], [11.976, 13.387, 11.997], [3.74, 0.701, 3.31], [12.112, 4.624, 9.188], [5.162, 3.851, 0.92], [5.147, 11.482, 9.927], [5.92, 13.143, 11.603], [2.805, 4.826, 4.456], [10.189, 1.643, 9.438], [10.964, 3.9, 7.152], [2.665, 11.719, 2.428], [5.566, 13.415, 4.386], [12.397, 2.387, 10.244]], "Ge": [[8.562, 11.034, 7.636], [1.354, 7.631, 2.41], [11.181, 11.525, 13.367], [5.02, 1.005, 8.613], [10.575, 7.997, 13.584], [7.544, 0.897, 4.444], [7.966, 6.973, 9.44], [8.029, 12.668, 10.436], [2.704, 11.295, 9.885], [4.95, 7.115, 11.337], [2.594, 4.926, 13.023], [12.92, 3.935, 5.787], [10.159, 4.903, 10.718], [4.892, 10.745, 1.93], [3.553, 4.104, 9.146], [1.339, 4.262, 6.424], [3.902, 2.615, 4.845], [8.149, 11.152, 3.98], [6.758, 4.381, 12.421], [2.82, 10.119, 13.114], [3.139, 8.613, 4.078], [1.942, 1.85, 0.807], [0.066, 1.968, 4.55], [10.237, 3.774, 12.918], [9.738, 0.021, 1.839], [4.57, 5.844, 5.755], [2.734, 8.186, 11.616], [9.79, 0.216, 11.34], [13.006, 0.095, 2.09], [12.084, 7.307, 4.414], [5.552, 2.559, 6.773], [10.875, 8.357, 7.706]], "Se": [[6.709, 6.849, 12.888], [1.087, 6.574, 12.135], [5.795, 7.906, 9.267], [8.818, 11.132, 13.559], [9.121, 4.986, 0.684], [13.258, 8.865, 3.119], [8.887, 7.127, 7.258], [0.688, 13.84, 0.443], [12.808, 7.48, 6.676], [1.451, 2.868, 12.701], [7.841, 2.423, 6.222], [11.425, 1.803, 2.177], [2.623, 10.914, 4.626], [7.112, 10.144, 5.893], [12.369, 9.495, 13.158], [12.46, 4.428, 13.532], [1.798, 11.963, 11.999], [9.719, 7.609, 3.986], [1.635, 12.398, 8.082], [6.337, 1.35, 10.578], [12.533, 5.097, 3.715], [0.878, 3.113, 2.528], [9.1, 1.646, 13.153], [11.664, 8.256, 9.965], [7.939, 4.558, 9.828], [1.529, 5.195, 8.612], [1.476, 9.95, 1.137], [6.493, 5.782, 4.22], [13.761, 13.604, 4.285], [5.244, 8.631, 2.865], [9.395, 13.274, 4.495], [5.117, 10.476, 13.536], [1.877, 1.841, 6.231], [2.922, 1.808, 9.389], [10.772, 10.565, 6.826], [3.839, 8.008, 6.303], [8.648, 10.367, 9.967], [2.11, 9.006, 9.5], [7.883, 2.304, 2.553], [11.646, 12.126, 1.73]]}}, "structure_relaxed_by_dft": {"cubic_cell_side_angstrom": 13.999, "positions_angstrom": {"As": [[10.078, 9.694, 2.919], [3.41, 5.437, 1.17], [5.868, 3.59, 3.225], [5.361, 12.606, 7.86], [4.295, 1.299, 1.052], [4.401, 4.738, 11.4], [12.442, 12.336, 9.746], [11.189, 5.776, 1.229], [10.063, 7.486, 11.418], [8.899, 8.898, 0.845], [0.403, 13.852, 9.795], [6.666, 12.332, 2.35], [7.78, 13.253, 7.976], [13.278, 1.463, 8.259], [11.34, 13.898, 8.043], [5.631, 4.717, 7.745], [11.936, 13.348, 11.929], [3.719, 0.587, 3.338], [12.091, 4.683, 9.091], [5.104, 3.779, 0.888], [5.102, 11.408, 9.982], [5.956, 13.072, 11.619], [2.873, 4.711, 4.5], [10.147, 1.633, 9.337], [11.037, 3.804, 7.045], [2.773, 11.756, 2.438], [5.578, 13.298, 4.369], [12.281, 2.496, 10.28]], "Ge": [[8.55, 10.961, 7.559], [1.15, 7.788, 2.467], [11.257, 11.414, 13.307], [5.07, 0.931, 8.609], [10.907, 7.813, 13.76], [7.532, 0.799, 4.392], [7.768, 7.449, 9.719], [8.044, 12.617, 10.371], [2.644, 11.36, 9.914], [4.735, 7.138, 11.149], [2.541, 4.911, 13.012], [12.992, 4.013, 5.698], [10.24, 5.106, 10.713], [4.917, 10.69, 1.869], [3.657, 4.154, 9.158], [1.365, 4.223, 6.466], [3.934, 2.496, 4.888], [8.171, 11.074, 3.89], [6.909, 4.94, 12.498], [2.711, 10.132, 13.105], [3.161, 8.567, 3.978], [1.912, 1.799, 0.788], [0.081, 1.992, 4.509], [10.346, 3.725, 12.782], [9.687, 0.01, 1.781], [4.663, 5.761, 5.732], [2.537, 8.195, 11.575], [9.756, 0.2, 11.266], [12.934, 0.091, 2.113], [12.227, 7.531, 4.622], [5.619, 2.49, 6.768], [10.896, 8.375, 7.953]], "Se": [[6.535, 7.385, 12.684], [0.949, 6.555, 12.222], [5.383, 7.746, 8.963], [8.917, 10.904, 13.533], [8.948, 5.041, 0.297], [13.466, 9.258, 3.621], [9.0, 7.071, 7.55], [0.579, 13.844, 0.453], [12.832, 7.462, 6.917], [1.439, 2.81, 12.693], [7.9, 2.389, 6.089], [11.349, 1.793, 2.225], [2.754, 10.881, 4.615], [7.116, 10.074, 5.818], [12.609, 9.469, 13.415], [12.462, 4.373, 13.756], [1.804, 12.08, 12.037], [9.858, 7.629, 4.098], [1.686, 12.614, 8.148], [6.349, 1.259, 10.611], [13.129, 5.516, 3.733], [0.839, 3.105, 2.49], [9.096, 1.64, 13.074], [11.87, 8.4, 10.155], [7.941, 4.743, 10.111], [1.533, 5.124, 8.658], [1.432, 10.076, 1.174], [6.536, 5.719, 4.131], [13.715, 13.638, 4.304], [5.298, 8.573, 2.806], [9.397, 13.199, 4.442], [5.035, 10.465, 13.498], [1.827, 1.781, 6.245], [3.004, 1.844, 9.33], [10.813, 10.559, 6.919], [3.811, 7.916, 6.204], [8.488, 10.231, 9.865], [1.793, 9.161, 9.538], [7.703, 2.195, 2.432], [11.544, 12.171, 1.674]]}}, "run_times": ["melt and quench on a learned NEP in LAMMPS, and an anneal on PET-MAD-S 1.6, 6 runs (100 atoms): 1,172 to 1,209 s each on 4 vCPUs (AMD EPYC).", "r²SCAN+rVV10 relaxation in VASP, 6 runs (100 atoms): 481 to 2,086 s each on 16 vCPUs (AMD EPYC).", "r²SCAN response to a field in VASP, 4 runs (100 atoms): 2,099 to 3,176 s each on 16 vCPUs (AMD EPYC).", "r²SCAN+rVV10 force constants in VASP, 4 runs (100 atoms): 530 to 633 s each on 16 vCPUs (AMD EPYC, Intel Xeon).", "r²SCAN+rVV10 elastic constants in VASP, 6 runs (100 atoms): 686 to 1,064 s each on 16 vCPUs (AMD EPYC, Intel Xeon).", "HSE06 levels in VASP, 4 runs (100 atoms): 125 to 163 s each on 16 vCPUs (AMD EPYC).", "r²SCAN optical spectrum in VASP, 4 runs (100 atoms): 523 to 802 s each on 16 vCPUs (AMD EPYC, Intel Xeon)."]}